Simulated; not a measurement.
{"formula": "C33H24N4", "space_group": "P1", "property": "effective masses", "method": {"name": "r²SCAN+rVV10 without spin–orbit coupling or phonons, as the bare bands' conductivity masses, averaged over each edge's carriers at 300 K", "program": "The DFT code and BoltzTraP2 26.3.1"}, "notes": ["A carrier's mass is the harmonic mean over directions.", "The distance to the next band is the least at one k-point, among the states within 0.1 eV of the edge.", "A density-of-states mass gives the effective density of states at 300 K, and can lie under the conductivity mass where a band isn't parabolic.", "Values are capped at 50 mₑ. A heavier mass is only rough, and the interpolation's noise can make it far too light.", "Coordinates of k are in the reciprocal axes of the conventional cell.", "The remaining notes are on the crystal's structure and ground state.", "In a crystal of molecules, the gap in r²SCAN+rVV10 was typically 35 to 45% narrower than by G₀W₀ in our tests."], "values": {"electron_mass_mₑ": 3.4, "electron_masses_by_direction_mₑ": {"at 7° from a": 2.6, "at 30° from [1−11]": 3.3, "at 30° from [1−1−1]": 5.3}, "electron_density_of_states_mass_mₑ": 2.5, "effective_density_of_conduction_states_at_300_K_per_cm3": 1e+20, "conduction_bottom_at": "zone-boundary point k = (0, 0, 0.5)", "distance_to_the_next_conduction_band_eV": 0.11, "hole_mass_mₑ": 4.0, "hole_masses_by_direction_mₑ": {"along a": 1.4, "at 35° from [01−1]": "over 50", "at 26° from [011]": "over 50"}, "hole_density_of_states_mass_mₑ": 4.8, "effective_density_of_valence_states_at_300_K_per_cm3": 2.6e+20, "valence_top_at": "zone-boundary point k = (0.5, 0.5, 0.5)", "distance_to_the_next_valence_band_eV": 0.14}, "structure": {"cell": {"a": 4.54, "b": 5.862, "c": 21.87, "alpha": 89.31, "beta": 88.36, "gamma": 78.7}, "sites": [["C", "1a", 0, 0, 0], ["C", "1a", 0.0155, 0.4119, 0.2755], ["C", "1a", 0.0191, 0.7161, 0.6233], ["C", "1a", 0.0428, 0.2378, 0.7902], ["C", "1a", 0.1175, 0.3829, 0.8336], ["C", "1a", 0.1192, 0.8553, 0.5772], ["C", "1a", 0.1911, 0.0029, 0.7878], ["C", "1a", 0.2778, 0.15, 0.489], ["C", "1a", 0.3263, 0.0259, 0.0792], ["C", "1a", 0.3408, 0.2978, 0.8762], ["C", "1a", 0.3523, 0.3083, 0.4415], ["C", "1a", 0.3579, 0.7707, 0.5355], ["C", "1a", 0.4097, 0.1777, 0.1212], ["C", "1a", 0.4091, 0.9155, 0.8287], ["C", "1a", 0.4301, 0.4408, 0.9208], ["C", "1a", 0.4402, 0.9175, 0.4922], ["C", "1a", 0.4726, 0.7919, 0.0806], ["C", "1a", 0.4876, 0.0591, 0.8746], ["C", "1a", 0.5317, 0.6225, 0.3493], ["C", "1a", 0.6265, 0.0989, 0.164], ["C", "1a", 0.6401, 0.7462, 0.3023], ["C", "1a", 0.6511, 0.3474, 0.9598], ["C", "1a", 0.6653, 0.3889, 0.3601], ["C", "1a", 0.6909, 0.7143, 0.1231], ["C", "1a", 0.6523, 0.0469, 0.6589], ["C", "1a", 0.7696, 0.8659, 0.1659], ["C", "1a", 0.7447, 0.186, 0.6144], ["C", "1a", 0.7749, 0.1066, 0.9565], ["C", "1a", 0.7891, 0.8099, 0.6633], ["C", "1a", 0.882, 0.6431, 0.2643], ["C", "1a", 0.9097, 0.2872, 0.3227], ["C", "1a", 0.9999, 0.7793, 0.2134], ["C", "1a", 0.9773, 0.0944, 0.5719], ["H", "1a", 0.0062, 0.5642, 0.8367], ["H", "1a", 0.0761, 0.9288, 0.2324], ["H", "1a", 0.0648, 0.8104, 0.9969], ["H", "1a", 0.1236, 0.5334, 0.626], ["H", "1a", 0.1975, 0.6701, 0.1919], ["H", "1a", 0.1307, 0.8909, 0.7531], ["H", "1a", 0.2064, 0.3301, 0.2471], ["H", "1a", 0.2003, 0.4781, 0.4399], ["H", "1a", 0.3008, 0.3594, 0.1191], ["H", "1a", 0.3254, 0.6235, 0.9222], ["H", "1a", 0.3432, 0.7083, 0.3775], ["H", "1a", 0.4158, 0.6691, 0.0485], ["H", "1a", 0.4759, 0.5914, 0.5382], ["H", "1a", 0.5231, 0.735, 0.8272], ["H", "1a", 0.4719, 0.1185, 0.6909], ["H", "1a", 0.5372, 0.9275, 0.295], ["H", "1a", 0.6252, 0.8627, 0.4599], ["H", "1a", 0.6894, 0.22, 0.196], ["H", "1a", 0.6424, 0.3685, 0.6105], ["H", "1a", 0.7373, 0.4496, 0.9933], ["H", "1a", 0.7108, 0.702, 0.6985], ["H", "1a", 0.8014, 0.5323, 0.1229], ["H", "1a", 0.8685, 0.3015, 0.7578], ["H", "1a", 1.0137, 0.1079, 0.3322], ["N", "1a", 0.0548, 0.2371, 0.5276], ["N", "1a", 0.1059, 0.1246, 0.0382], ["N", "1a", 0.581, 0.2443, 0.4057], ["N", "1a", 0.6975, 0.9655, 0.9155]], "relaxed_in": "r²SCAN+rVV10", "starting_structure": "a measured one from the Crystallography Open Database"}, "ground_state": {"method": "r²SCAN+rVV10", "program": "dft", "energy_above_hull_meV_per_atom": 195, "magnetic_order": "none"}, "notes_on_the_results": {"notes": ["Holes, whose edge lies at the zone-boundary point k = (0.5, 0.5, 0.5): 1.36 mₑ along a, 60 at 35° from [01−1] and 150 at 26° from [011], with a harmonic mean of 3.97. Their density-of-states mass, with all bands and valleys, is 4.81 mₑ. At the edge's own wavevector, the next band lies 0.17 eV lower. Among the states within 0.1 eV of the edge, that vertical distance falls to about 0.14 eV.", "The remaining notes are on the crystal's structure and ground state.", "Its volume ends 5% smaller than in the measured structure from which it began. The calculation leaves out thermal and zero-point expansion."], "on_the_method": {"known_error": "We have no test on crystals of molecules or on bands as narrow as its electrons' and holes', whose masses depend strongly on the functional, and whose real carriers often hop as small polarons."}}, "run_times": {"this_property": ["r²SCAN+rVV10 single point with band energies, 5 runs (61 atoms, 20 k-points): from 47 s (bands at 50 k-points) to 1.9 min (bands at 285 k-points) on 16 vCPUs, summing to 6.2 min.", "BoltzTraP2, band interpolation and Boltzmann transport (61 atoms, 4 bands, 560 irreducible k-points): 4 s on 4 vCPUs (AMD EPYC).", "Together these used 99 vCPU-minutes."]}}